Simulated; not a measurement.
{"what": "the Ti 2p, Zr 3d, N 1s and O 1s XPS lines at a defect", "defect": "a vacancy of O", "place": "1.3 Å from the electrode's outer plane at interface 2", "stack": "orthorhombic Hf₀.₅Zr₀.₅O₂ between TiN(111) electrodes with 5.6 more O per nm²", "series": ["XPS lines: A vacancy of O (3-fold in the interior), in a stack of orthorhombic Hf₀.₅Zr₀.₅O₂ between TiN(111) electrodes with 5.6 more O per nm², by its depth", "XPS lines: A vacancy of O at the interface, for orthorhombic Hf₀.₅Zr₀.₅O₂ between electrodes, by the electrode", "XPS lines: A vacancy of O (4-fold in the interior), in a stack of orthorhombic Hf₀.₅Zr₀.₅O₂ between TiN(111) electrodes with 5.6 more O per nm², by its depth"], "model": "The clean cell has 374 atoms and an area of 160 Å², with sides of 15.2 and 10.5 Å. It repeats the electrode and the oxide with no vacuum, so it's a shorted capacitor with two interfaces, whose outer planes of metal are 18.1 Å apart. The electrode is 7 atomic planes of rock-salt TiN(111), ending in Ti. It's strained by +1.6% and +1.3% in the plane, to fit the oxide, which has r²SCAN's lattice. The oxide has 9 O atoms beyond its formula for each interface. Its interior is polarised across the layers, from interface 2 towards interface 1, and its planes of Hf and Zr alternate. From interface 1 to 2, its planes of 12 cations have 20, 24, 25, 24, 24, 24 and 21 O atoms before, between and after them. The oxide's first layer at interface 1 is polarised the other way, which makes a head-to-head wall about 5 Å in, with an extra O atom. The learned potential PET-MAD annealed its faces from 2200 K, with springs that kept the electrode whole and the layers from mixing. r²SCAN took the lowest of 3 such stacks, tried 14 local disturbances on it (none of the last round lowered it by over 0.06 eV), and relaxed its atoms and period. It is one model, and a real interface has many structures. The Zr atoms at the head-to-head wall can trap electrons, which then count in the charge state of a defect beside them.", "method": "XPS binding energies by ΔSCF in VASP 6.6.1, with plane waves to 420 eV and PAW potentials, in the meta-GGA r²SCAN, the meta-GGA LAK and the GGA PBEsol, each self-consistent. A binding energy is the total energy with one core electron taken from one atom, less the ground state's, with the atoms held. The valence electrons relax about the hole. The hole is spherical and has no spin, and the other core electrons are frozen, so there are no multiplets, spin–orbit splittings, satellites or widths. The structures were relaxed beforehand in our DFT code's r²SCAN. The runs have the one k-point (¼, ¼, 0), 0.2 eV of Gaussian smearing and no spin. The electron goes to the Fermi level, so the cell stays neutral. The hole's periodic images are removed by this study's own model of a Gaussian charge between grounded plates, with the oxide's calculated optical permittivity. The metal's electrons screen the hole, partly on its own atom, whose gain is counted in the bands within about 1 eV of the Fermi level. Holes are made only in the metal and within about 5.5 Å of it, since in so small a cell a further one and its images can pull the oxide's conduction band down to the Fermi level. The defect has the lowest form that a search found near its site, from starts that were built by rule or proposed by learned potentials. It's named as it was built, and its bonds show what it became. Only a few of the added and near atoms have a hole. Most near ones were picked for a bond to an added atom or for the largest change of their potential in our DFT code, so they aren't typical. The Fermi level sets its charge. Its own images are removed by that model too, with the static permittivity and a charge that is fitted to the far atoms' levels. The PAW files are Hf_sv_GW, N, O, Ti_sv and Zr_sv. Where mixing didn't settle, a run went on by direct minimisation, and any error from FEXCP is that first try's.", "known_errors": "Against measurements, this study's HSE06 values (r²SCAN's at metals) were off on average by 0.32 eV (28.4%) in 55 shifts of atoms at interfaces or defects (with the right sign in 50 of the 51 of 0.3 eV or more), 0.33 eV (12.1%) in 16 shifts between layers (with the right sign in 16 of the 16 of 0.3 eV or more) and 0.42 eV (42% of a typical shift of 1 eV) in 38 lines counted from another element's or from a metal's Fermi level. Our marks are 25% with nine right signs in ten for each of the first two groups, and 0.5 eV for the third. By those, the first misses. Without GeO₂'s values, whose miss led us to change Ge's PAW file, the first group was 0.29 eV (26.6%) off, and the first misses. 49 more measured values have no calculated one. A measured peak's assignment to a bonding is itself often inferred, and some were measured on another shell, as Ga's and Ge's 3d. Of the shifts in the first two groups, O's 12 were 0.50 eV (32.1%) off. As a test of the frozen core, HSE06's shifts between gas molecules were set against all-electron ΔSCF in PySCF: Ti 2p was, in one shift, 0.29 eV (7%) too large; Zr 3d was, in one shift, 0.09 eV (4%) too large; N 1s was, on average over 5 shifts, 0.07 eV (2%) off; O 1s was, on average over 15 shifts, 0.02 eV (1%) off. The oxide's binding energies include this model's interface dipole, and are probably too high: against 18 measurements, such stacks' barriers for electrons in our DFT code's HSE06 were 0.8 eV off on average (25%) with oxidised interfaces and 1.3 eV (42%) with stoichiometric ones, mostly too low. In r²SCAN, in two stacks on Ru, a 4 × 4 mesh of k-points lowered the metal's line by 0.12 to 0.13 eV, which can be most of a metal atom's shift, and six of the oxide's by up to 0.06 eV (6% of a shift of 1 eV). In four stacks, twice the area moved eight of the oxide's lines by −0.07 to +0.12 eV. It raised most those whose hole draws part of an electron into the oxide, as happens where the barrier is low. ", "notes": ["The oxide's first layer at interface 1 is polarised the other way, which makes a head-to-head wall about 5 Å in, with an extra O atom. The Zr atoms at the head-to-head wall can trap electrons, which then count in the charge state of a defect beside them.", "No value is given where the hole and its periodic images pull an empty level of the oxide down to the Fermi level, and so draw electrons from the metal, which sudden photoemission need not do. That is so in r²SCAN, LAK and PBEsol for Zr199 in the clean stack, Zr193 in the clean stack, Zr194 in the clean stack, O186 in the clean stack and O174 in the clean stack, and in r²SCAN for Zr339 in the clean stack, and in r²SCAN and LAK for Zr339 with the defect.", "A hole within 3.5 Å of the metal can take much of an electron from it. Its value is then that of this well-screened state, which lies up to about 1 eV under the poorly screened one, may hold only part of the line's intensity, and doesn't count in a mean line. That is so in LAK and PBEsol for Zr339 in the clean stack, and in PBEsol for Zr339 with the defect."], "conventions": "A shift is positive where the binding energy is higher, and counts from a layer's mean line in the clean stack: Ti 2p and N 1s from that of the electrode and Zr 3d and O 1s from that of the orthorhombic Hf₀.₅Zr₀.₅O₂. A mean line is that of the layer's regular inner atoms, with their mean initial state and the mean screening of up to three of them. In the oxide they are those 3 to 5.5 Å from the metal, which screens them more than it would a thick film, and so unevenly that this zero is uncertain by a few tenths of an eV. A shift's initial-state part is that of the core's Kohn–Sham level in the ground state, and its final-state part is the rest, which comes from how the hole is screened. Each binding energy is calculated as a difference from the same line in a gas, and put on an absolute scale by the measured Ti 2p₃/₂ at 465.4 eV in TiCl₄ (as given in Kahk, Faraday Discuss., 236, 364, 2022), N 1s at 405.56 eV in NH₃ (as given in Huang, J. Chem. Theory Comput., 20, 7990, 2024) and O 1s at 539.9 eV in H₂O (as given in Huang, J. Chem. Theory Comput., 20, 7990, 2024). A shift uses no measured value. Bader charges are our DFT code's, in r²SCAN, without the hole. Atoms keep their numbers in the clean stack. A depth counts from the plane that divides two layers, which an interface's own atoms can lie on either side of. Added atoms follow the last. A change is an atom's binding energy with the defect, less its own in the clean stack. Places in Å count from the defect's centre, with z across the layers.", "mean_lines_of_the_clean_stack": [{"line": "Ti 2p", "layer": "electrode", "inner_atoms": 40, "of_which_a_hole_counts_in_the_mean": 1, "shift_eV": "the zero", "Ti 2p₃/₂ binding energy from the Fermi level, eV": {"r²SCAN": 455.15, "LAK": 455.02, "PBEsol": 455.59}, "standard_deviation_of_their_initial_state_shifts_in_PBEsol_eV": 0.03}, {"line": "N 1s", "layer": "electrode", "inner_atoms": 20, "of_which_a_hole_counts_in_the_mean": 1, "shift_eV": "the zero", "N 1s binding energy from the Fermi level, eV": {"r²SCAN": 396.98, "LAK": 396.9, "PBEsol": 397.24}, "standard_deviation_of_their_initial_state_shifts_in_PBEsol_eV": 0.02}, {"line": "Zr 3d", "layer": "orthorhombic Hf₀.₅Zr₀.₅O₂", "inner_atoms": 12, "of_which_a_hole_counts_in_the_mean": 0, "shift_eV": "the zero", "standard_deviation_of_their_initial_state_shifts_in_PBEsol_eV": 0.15}, {"line": "O 1s", "layer": "orthorhombic Hf₀.₅Zr₀.₅O₂", "inner_atoms": 49, "of_which_a_hole_counts_in_the_mean": 1, "shift_eV": "the zero", "O 1s binding energy from the Fermi level, eV": {"r²SCAN": 531.78, "LAK": 531.75, "PBEsol": 531.77}, "standard_deviation_of_their_initial_state_shifts_in_PBEsol_eV": 0.37, "part of the line that is screening by the other layers, in the continuum model, eV": -0.31}], "the_same_atoms_in_the_clean_stack": [{"atom": "Ti12", "place": "in the electrode's outer plane at interface 2", "bonds_angstrom": {"N33": 2.067, "N34": 2.067, "N30": 2.076, "O351": 2.109, "O368": 2.144, "O356": 2.405}, "bader_charge": 1.79, "Ti 2p shift, eV": {"r²SCAN": -0.13, "LAK": -0.15, "PBEsol": -0.1}, "parts_of_PBEsol's_shift_eV": {"initial_state": 0.1, "final_state": -0.2}, "Ti 2p₃/₂ binding energy from the Fermi level, eV": {"r²SCAN": 455.02, "LAK": 454.87, "PBEsol": 455.5}}, {"atom": "Zr339", "place": "2.8 Å into the orthorhombic Hf₀.₅Zr₀.₅O₂ from the electrode's outer plane at interface 2", "bonds_angstrom": {"O325": 2.063, "O328": 2.116, "O351": 2.124, "O320": 2.127, "O356": 2.214, "O366": 2.315, "O316": 2.345}, "bader_charge": 2.66, "Zr 3d binding energy from the Fermi level, less that of gaseous ZrF₄ from the vacuum, eV": {"LAK": -8.84, "PBEsol": -8.82}}, {"atom": "N33", "place": "1.1 Å into the electrode from the electrode's outer plane at interface 2", "bonds_angstrom": {"Ti12": 2.067, "Ti11": 2.077, "Ti15": 2.083, "Ti51": 2.109, "Ti55": 2.116, "Ti50": 2.126}, "bader_charge": -1.86, "N 1s shift, eV": {"r²SCAN": 0.59, "LAK": 0.6, "PBEsol": 0.55}, "parts_of_PBEsol's_shift_eV": {"initial_state": 0.41, "final_state": 0.14}, "N 1s binding energy from the Fermi level, eV": {"r²SCAN": 397.56, "LAK": 397.49, "PBEsol": 397.79}}, {"atom": "O325", "place": "3.6 Å into the orthorhombic Hf₀.₅Zr₀.₅O₂ from the electrode's outer plane at interface 2", "bonds_angstrom": {"Zr339": 2.063, "Hf302": 2.093, "Zr338": 2.104}, "bond_angles_degrees": [108, 123, 128], "bader_charge": -1.32, "O 1s shift, eV": {"r²SCAN": -0.37, "LAK": -0.35, "PBEsol": -0.37}, "parts_of_PBEsol's_shift_eV": {"initial_state": -0.32, "final_state": -0.05}, "O 1s binding energy from the Fermi level, eV": {"r²SCAN": 531.41, "LAK": 531.4, "PBEsol": 531.4}, "its_gain_of_electrons_with_the_hole_in_r²SCAN": 0.0}], "with_the_defect": [{"place": "1.3 Å outside the electrode's outer plane at interface 2", "atoms_with_a_hole": [{"atom": "Ti12", "which": "2.1 Å from the defect's centre", "place": "in the electrode's outer plane at interface 2", "bonds_angstrom": {"N34": 2.069, "N30": 2.071, "N33": 2.097, "O368": 2.153, "O356": 2.367}, "bader_charge": 1.42, "Ti 2p shift, eV": {"r²SCAN": -0.37, "LAK": -0.36, "PBEsol": -0.36}, "parts_of_PBEsol's_shift_eV": {"initial_state": -0.19, "final_state": -0.17}, "Ti 2p₃/₂ binding energy from the Fermi level, eV": {"r²SCAN": 454.78, "LAK": 454.66, "PBEsol": 455.23}, "change_eV": {"r²SCAN": -0.24, "LAK": -0.21, "PBEsol": -0.26}, "parts_of_PBEsol's_change_eV": {"initial_state": -0.29, "final_state": 0.03}}, {"atom": "Zr339", "which": "2.2 Å from the defect's centre", "place": "2.8 Å into the orthorhombic Hf₀.₅Zr₀.₅O₂ from the electrode's outer plane at interface 2", "bonds_angstrom": {"O325": 2.046, "O328": 2.103, "O320": 2.138, "O356": 2.24, "O316": 2.308, "O366": 2.311}, "bader_charge": 2.23, "Zr 3d binding energy from the Fermi level, less that of gaseous ZrF₄ from the vacuum, eV": {"PBEsol": -9.23}, "change_eV": {"PBEsol": -0.41}, "parts_of_PBEsol's_change_eV": {"initial_state": -0.23, "final_state": -0.18}}, {"atom": "N33", "which": "3.0 Å from the defect's centre", "place": "1.1 Å into the electrode from the electrode's outer plane at interface 2", "bonds_angstrom": {"Ti11": 2.08, "Ti15": 2.085, "Ti12": 2.097, "Ti51": 2.11, "Ti55": 2.123, "Ti50": 2.145}, "bader_charge": -1.88, "N 1s shift, eV": {"r²SCAN": 0.5, "LAK": 0.5, "PBEsol": 0.46}, "parts_of_PBEsol's_shift_eV": {"initial_state": 0.34, "final_state": 0.12}, "N 1s binding energy from the Fermi level, eV": {"r²SCAN": 397.47, "LAK": 397.4, "PBEsol": 397.7}, "change_eV": {"r²SCAN": -0.09, "LAK": -0.09, "PBEsol": -0.09}, "parts_of_PBEsol's_change_eV": {"initial_state": -0.07, "final_state": -0.02}}, {"atom": "O325", "which": "2.9 Å from the defect's centre", "place": "3.6 Å into the orthorhombic Hf₀.₅Zr₀.₅O₂ from the electrode's outer plane at interface 2", "bonds_angstrom": {"Zr339": 2.046, "Hf302": 2.1, "Zr338": 2.1}, "bond_angles_degrees": [108, 123, 128], "bader_charge": -1.34, "O 1s shift, eV": {"r²SCAN": -0.49, "LAK": -0.49, "PBEsol": -0.46}, "parts_of_PBEsol's_shift_eV": {"initial_state": -0.27, "final_state": -0.19}, "O 1s binding energy from the Fermi level, eV": {"r²SCAN": 531.29, "LAK": 531.26, "PBEsol": 531.32}, "its_gain_of_electrons_with_the_hole_in_r²SCAN": 0.0, "change_eV": {"r²SCAN": -0.12, "LAK": -0.14, "PBEsol": -0.09}, "parts_of_PBEsol's_change_eV": {"initial_state": 0.06, "final_state": -0.15}}], "near_atoms_angstrom": {"Ti12": [1.51, 0.74, 1.25], "Ti8": [-1.53, 0.77, 1.26], "Zr339": [-0.03, 1.52, -1.53], "Ti11": [-0.01, -1.94, 1.27], "N30": [0.0, 1.61, 2.37], "O325": [-1.59, 0.48, -2.35], "O316": [1.02, -0.17, -2.7], "O366": [-1.51, 2.51, -0.06], "O356": [1.33, 2.65, -0.15], "N33": [1.5, -1.03, 2.37], "N29": [-1.51, -1.02, 2.37], "O368": [2.97, -0.34, 0.1], "O373": [-3.03, -0.21, 0.09], "O355": [1.46, -2.73, -0.12], "O369": [-1.51, -2.78, -0.05], "Zr342": [2.46, -1.23, -1.65], "Zr338": [-2.53, -1.24, -1.61]}, "PBEsol's initial-state changes of the near atoms' lines, with no hole, eV": {"Ti12 2p": -0.29, "Ti8 2p": -0.27, "Zr339 3d": -0.23, "Ti11 2p": -0.28, "N30 1s": 0.0, "O325 1s": 0.06, "O316 1s": 0.06, "O366 1s": 0.05, "O356 1s": 0.08, "N33 1s": -0.07, "N29 1s": -0.04, "O368 1s": 0.07, "O373 1s": 0.05, "O355 1s": 0.04, "O369 1s": 0.04, "Zr342 3d": -0.05, "Zr338 3d": -0.12}}], "agreement_of_the_functionals_on_the_changes": {"margin": 0.1, "all methods": {"on_each_atom's_sign": {"agree": 1, "disagree": 0, "too_close_to_tell": 2}, "on_each_pair's_order": {"agree": 1, "disagree": 0, "too_close_to_tell": 2}}, "r²SCAN against PBEsol": {"on_each_atom's_sign": {"agree": 1, "disagree": 0, "too_close_to_tell": 2}, "on_each_pair's_order": {"agree": 2, "disagree": 0, "too_close_to_tell": 1}, "mean_difference": -0.00333, "mean_absolute_difference_as_percent_of_the_mean_size": 11.4, "mean_absolute_difference_in_changes_between_atoms_as_percent_of_their_mean_size": 29.4}, "LAK against PBEsol": {"on_each_atom's_sign": {"agree": 1, "disagree": 0, "too_close_to_tell": 2}, "on_each_pair's_order": {"agree": 1, "disagree": 0, "too_close_to_tell": 2}, "mean_difference": 0.0, "mean_absolute_difference_as_percent_of_the_mean_size": 22.7, "mean_absolute_difference_in_changes_between_atoms_as_percent_of_their_mean_size": 58.8}}, "median minutes for one hole on 32 CPUs, with each functional starting from the last one's orbitals": {"PBEsol": 22.5, "r²SCAN": 21.4, "LAK": 20.1}, "run_times": ["single points of the ground state in VASP, in PBEsol, then r²SCAN, then LAK, 2 runs (373 to 374 atoms): 4,543 to 5,689 s each on 32 vCPUs (AMD EPYC).", "single points with a core hole in VASP, in PBEsol, then r²SCAN, then LAK, 16 runs (373 to 374 atoms): 2,725 to 10,112 s each on 32 vCPUs (AMD EPYC, Intel Xeon)."]}